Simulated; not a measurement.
{"formula": "LuSi", "space_group": "Cmcm", "property": "relaxed structure and ground state", "method": {"name": "vdW-DF-cx", "program": "VASP 6.6.1", "in_general": "The crystal is relaxed with density functional theory in VASP, a plane-wave PAW code, using vdW-DF-cx, a nonlocal van der Waals functional, with spin. DFT starts from a learned potential's guess (PET-MAD or PET-OMat) where that lies near the starting structure, and from the starting structure too where the guess goes far. A few collinear magnetic orders are tried wherever a moment survives, and the relaxation keeps the starting symmetry unless such an order lowers it. All this is at 0 K, for perfectly ordered crystals, without zero-point energy, spin–orbit coupling or a Hubbard U. VASP gives the energies, forces and stresses, and our own optimiser moves the atoms and the cell, with the stress corrected for the finite cutoff."}, "values": {"volume_Å3_per_atom": 19.54, "density_g_per_cm3": 8.63, "formation_energy_eV_per_atom": -0.852, "band_gap_eV": 0.0, "magnetic_order": "none"}, "structure": {"cell": {"a": 4.111, "b": 10.189, "c": 3.733}, "sites": [["Lu", "4c", 0, 0.1406, 0.25], ["Si", "4c", 0, 0.4204, 0.25]], "relaxed_in": "vdW-DF-cx", "starting_structure": "a calculated one from the Materials Project", "before_relaxation": {"space_group": "Cmcm", "cell": {"a": 4.155, "b": 10.261, "c": 3.744}, "sites": [["Lu", "4c", 0, 0.1407, 0.25], ["Si", "4c", 0, 0.4216, 0.25]]}}, "notes_on_the_results": {"notes": ["Relaxed LuSi: space group Cmcm, 4 atoms in the primitive cell, 19.54 Å³ per atom, 8.63 g/cm³", "Neighbours: Lu has 7 Si (5 at 2.85 and 2 at 3.04 Å) and 6 Lu (2 at 3.42 and 4 at 3.56 Å). Si has 2 Si at 2.47 Å (98° apart) and 7 Lu (5 at 2.85 and 2 at 3.04 Å).", "Formation energy: −0.852 eV per atom, from hcp Lu (space group P6_3/mmc) and Si (space group Fd-3m).", "Magnetism: no moments. No lower state came from starting with parallel spins.", "Band gap (vdW-DF-cx): none, so it is a metal. The density of states at the Fermi level, averaged over about 0.1 eV, is 0.46 per eV per atom."]}, "run_times": {"this_calculation": ["VASP, vdW-DF-cx single point, 3 runs (4 atoms, light settings): from 24 s (336 k-points) to 38 s (336 k-points, spin-polarised) on 16 vCPUs (AMD EPYC), summing to 91 s.", "The learned potential PET-OMat, finite-difference Hessian to precondition DFT's relaxation, 2 runs (4 atoms): 11 to 14 s each on 4 vCPUs (AMD EPYC).", "VASP, vdW-DF-cx relaxation, 2 runs (4 atoms, 4 steps): 97 s (240 k-points) and 6.1 min (1,408 k-points) on 16 vCPUs (AMD EPYC).", "VASP, vdW-DF-cx single point with band energies (4 atoms, 576 k-points, bands at 250 k-points): 70 s on 16 vCPUs (AMD EPYC).", "Together these used 2.8 vCPU-hours."]}}